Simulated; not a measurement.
{"formula": "GaAs", "space_group": "F-43m", "property": "point defect", "of": {"defect": "W on Ga's site"}, "method": {"name": "r²SCAN supercell at one k-point, searched from several starting structures in PBEsol, corrected for its size, and set against HSE06's band edges, with the energies of the states that are stable or nearly so from a larger supercell of 128 atoms", "program": "VASP 6.6.1, with our DFT code for the band edges and the permittivity, and pydefect 0.10.1 for the correction", "known_error": "Twenty-nine levels of Ti to Cu, nearly all in tetrahedral semiconductors, were 0.2 eV from measured ones on average, but both in gaps of over 3.5 eV were 0.8 too high; formation energies were 0.5 eV off for Schottky and Frenkel pairs, nearly all in halides, and a like calculation of neutral oxygen vacancies was 0.8 eV off; those tests had no larger supercell and no 4d or 5d guest."}, "notes": ["Spin–orbit coupling is left out, though it is strong in the 5d shell of W, so any level or spin that involves that shell is less sure."], "caution": "Some of these results are doubtful; see the notes after them.", "values": {"host_band_gap_eV": 1.35, "stable_charges": [1, 0, -1], "transition_levels": [{"charges": "+1/0", "above_valence_band_eV": 0.88, "below_conduction_band_eV": 0.48}, {"charges": "0/-1", "above_valence_band_eV": 1.22, "below_conduction_band_eV": 0.14}], "formation_energy_with_fermi_level_at_valence_band_top_eV": {"+2": 2.44, "+1": 1.99, "0": 2.87, "-1": 4.09, "-2": 6.04}, "formation_energy_with_fermi_level_in_mid_gap_eV": 2.67, "growth_for_these_energies": {"favours_the_defect": "most", "chemical_potentials_from_elements_at_0_K_eV": {"W": 0.0, "Ga": -0.74}, "in_equilibrium_with": ["elemental W", "solid W₂As₃ from the Materials Project"]}, "unpaired_electrons": {"+1": 2, "0": null, "-1": null}, "capture_of_a_carrier": {"charge_before": 0, "captures": "hole", "zero_phonon_line_eV": 0.88, "relaxation_energy_eV": 0.08, "mean_phonon_energy_meV": null, "huang_rhys_factor": null, "classical_barrier_to_nonradiative_capture_eV": null, "emission_peak_if_radiative_eV": 0.79, "emission_width_at_300_K_eV": 0.16}}, "structure": {"cell": {"a": 5.666}, "sites": [["Ga", "4a", 0, 0, 0], ["As", "4c", 0.25, 0.25, 0.25]], "relaxed_in": "r²SCAN", "starting_structure": "a measured one from the Crystallography Open Database"}, "ground_state": {"method": "r²SCAN", "program": "our DFT code", "energy_above_hull_meV_per_atom": 0, "magnetic_order": "none"}, "notes_on_the_results": {"notes": ["Charges from +3 to −3 were calculated, in a supercell of 54 atoms whose images lie 12.0 Å apart. There, at one mean-value k-point, away from Γ, VASP relaxed 25 defect structures with PBEsol, and then, with r²SCAN, the best at each charge that the defect held. A relaxation stops, often at its first step in the second functional, once it is predicted to gain under 4 meV more in the first or 8 meV in the second, and that gain is counted. One that runs out of steps may have up to 50 meV left. The size correction (after Kumagai and Oba) uses a static permittivity of 13.6.", "Aligned by the mean electrostatic potential, HSE06's valence-band top lies 0.16 eV below r²SCAN's, and its conduction-band bottom 0.25 eV above r²SCAN's, whose gap is 0.94 eV with the supercell's settings. Unless it is said below, a deep level stays put while those edges move, so its depth changes by that edge's shift.", "With r²SCAN, VASP also relaxed the states that are stable or nearly so in a larger supercell, of 128 atoms whose images lie 16.0 Å apart, and corrected them likewise. That changed their energies by −0.08 eV at +1, −0.05 eV at 0 and −0.09 eV at −1. The results include those changes, while the structures, the relaxation that follows a capture and any other state's energy are the first cell's. Counting from the valence-band top, the first cell alone gave (+1/0) at 0.85 eV; (0/−1) at 1.25 eV.", "At a charge of +1, with two unpaired electrons and 81% of the atoms' spin on one W, it has 4 As at 2.47 Å, where Ga had 4 As at 2.45 Å. At a charge of 0, with one unpaired electron and 81% of the atoms' spin on one W, it has 4 As at 2.45 Å, where Ga had 4 As at 2.45 Å. At a charge of −1, it has 4 As at 2.41 to 2.44 Å, where Ga had 4 As at 2.45 Å.", "At a charge of 0 the defect can capture a hole from the valence-band top, which frees 0.88 eV. The atoms then move, by 1.4 amu^½ Å in mass-weighted distance, and give 0.08 eV to phonons, so the emission peaks at 0.79 eV. Of that relaxation, 0.03 eV is the correction for the cell's size, mostly for the ions' polarisation beyond it. The motion and its forces are only those within the cell. They relax too little within the cell for the phonons' energy to be told from noise, but by a classical estimate the band is 0.16 eV wide at half its height at 300 K. As it came, that energy is 24 meV, for a Huang–Rhys factor of 3.5, which is only for information. The two states' parabolas cross 1.8 eV up, which is the classical barrier to capture without light. Any error in HSE06's gap passes into these energies. This isn't the light of a transition within W's own d or f shells, which wasn't calculated. With so little relaxation the barrier can't be told from noise either. In our tests in GaN, this method's emission peaks were 0.15 to 0.9 eV too low.", "Where W has a partly filled d or f shell, its levels are less sure, since r²SCAN misplaces such a shell. The spin isn't settled, since in the first supercell, with three unpaired electrons the charge of 0 lies only about 0.04 eV higher than with one; and with two unpaired electrons the charge of −1 lies only about 0.14 eV higher than with none.", "With the Fermi level at the valence-band top, the formation energy is 3.10 eV at a charge of +3 and 8.26 eV at −3. By these runs those charges are never stable, and in a larger cell the defect may not keep them.", "At a charge of −2, where it isn't stable, the last carriers may be the band's own, which only so small a cell holds near the defect. The level (0/−1) lies inside r²SCAN's own conduction band, and would leave the gap if it moved with that edge to HSE06's. Each charge's spin was chosen at a k-point that splits degenerate levels, and in PBEsol unless another came close there, so a higher one may be the true one. Only the nearest neighbours are listed, so longer bonds may be left out.", "The functionals r²SCAN, HSE06 and DD-RSH-CAM agree that this defect can turn positive (a donor level) or negative (an acceptor level), and that it is stable at a charge of +1, 0 and −1. A level counts here however deep it is, and needn't dope the crystal. Of the levels that can be compared, (0/−1) differs most: r²SCAN, HSE06 and DD-RSH-CAM put it 90%, 100% and 90% of the way up their gaps, and differ by 10% of the gap. These results aren't independent: each hybrid starts from r²SCAN's structures and spins and tries no other charge, and r²SCAN takes HSE06's band edges.", "Across a series of dopants on Ga's site in this crystal, r²SCAN, HSE06 and DD-RSH-CAM mostly agree on the trend of the levels that all three give as values. Among 19 dopants, 142 pairs of those levels have the same charges and lie at least 5% of the gap apart in some functional, and all three put 128 of these pairs in the same order. That leaves out any level that one of them doesn't settle, on which they may agree less. On whether a dopant can turn positive, negative, both or neither anywhere in the gap, they agree for 26 of the 29 whose stable charges all three give.", "The remaining notes are on the crystal's structure and ground state.", "At its size, the gap in r²SCAN is typically 20 to 40% too narrow, by our tests, and can be under half the real one."]}, "run_times": {"this_property": ["Our DFT code, r²SCAN single point (2 atoms, 6×6×6 k-mesh): 3 s on 4 vCPUs (AMD EPYC).", "Our DFT code, HSE06 single point with band energies (2 atoms, 7×7×7 k-mesh, bands at 1 k-point): 8 s on 16 vCPUs (AMD EPYC).", "Our DFT code, r²SCAN single point with band energies (2 atoms, 7×7×7 k-mesh, bands at 4 k-points): 4 s on 4 vCPUs (AMD EPYC).", "Our DFT code, r²SCAN DFPT Γ-point phonons, permittivity and Born charges with their ground state (2 atoms, 8×8×8 k-mesh, further k-points of its own for the field's response): 16 s on 4 vCPUs (Intel Xeon).", "pydefect, finite-size charge corrections, 33 runs: 1 to 3 s each on 4 vCPUs (AMD EPYC), summing to 64 s.", "Its runs, timed or not, include those on the perfect crystal, and any on an element, but not those behind its hull of competing phases."]}}